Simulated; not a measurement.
{"formula": "Rb2Hg3Te4", "space_group": "Pbcn", "property": "relaxed structure and formation energy", "method": {"name": "r²SCAN+rVV10", "program": "dft", "known_error": "On compounds with a large volume per atom in our tests, it missed measured formation enthalpies by 0.06 eV per atom and volumes by 1.7% on average. Its competing phases and elements may have used any of our builds. Put on one zero, their energies agreed within 0.13 meV per atom in nine of ten, but about one magnetic run in fifty ended in another state."}, "notes": ["A learned potential took the relaxation's first steps, and DFT finished it. No distortion of lower symmetry was looked for, except any that an order of spins or orbitals brings, so the crystal may be unstable against one.", "The values with spin–orbit coupling rest on a further run, with no atom moved. All the others leave it out.", "The hull is built from a list of measured and predicted phases of these elements, in the same method. Most of those were relaxed by a learned potential and then loosely by DFT, which in a few left the potential's cell as it was.", "A label such as Hg1 counts that element's sites, in the structure's order.", "The formation energy is relative to bcc Rb, solid Hg and trigonal Te.", "The gap in r²SCAN+rVV10 is typically 20 to 30% too narrow, by our tests.", "With spin–orbit coupling a gap in r²SCAN+rVV10 is usually too narrow, so it needn't be nearer the real one than the gap without."], "caution": "Some of these results are doubtful; see the notes after them.", "values": {"formation_energy_eV_per_atom": -0.601, "energy_above_hull_meV_per_atom": 0, "cohesive_energy_eV_per_atom": 2.15, "band_gap_eV": 1.51, "gap_is_direct": true, "least_direct_gap_eV": 1.51, "density_g_per_cm3": 6.64, "volume_Å3_per_atom": 35.63, "magnetic_order": "none", "formation_energy_with_spin_orbit_eV_per_atom": -0.61, "band_gap_with_spin_orbit_eV": 1.34, "least_direct_gap_with_spin_orbit_eV": 1.34, "dimensions_of_bonding": 3, "is_polar": false, "nearest_neighbours_Å": {"Hg–Te": 2.71, "Rb–Te": 3.64}, "neighbours": {"Rb": "7 Te at 3.64 to 4.07 Å and 2 Hg at 3.80 and 3.81 Å [1 more Te at 4.33 Å]", "Hg1": "4 Te at 2.87 Å [HgTe₄ tetrahedron, angles 103 to 119°]", "Hg2": "3 Te (1 at 2.71, 1 at 2.72 and 1 at 2.95 Å) [HgTe₃, flat, with angles of 99, 113 and 148°]", "Te1": "2 Hg at 2.71 and 2.87 Å (85° apart) and 4 Rb at 3.64 to 3.96 Å", "Te2": "3 Hg (1 at 2.72, 1 at 2.87 and 1 at 2.95 Å) and 3 Rb (1 at 3.75, 1 at 3.87 and 1 at 4.07 Å)"}, "shortest_distances_of_other_pairs_Å": {"Hg–Hg": 3.75}, "lowest_mixture_of_other_formulas": [{"formula": "Rb2HgTe2", "space_group": "Ibam", "share_of_atoms": 0.556, "formation_energy_eV_per_atom": -0.904, "structure_is_from": "OQMD"}, {"formula": "HgTe", "space_group": "F-43m", "share_of_atoms": 0.444, "formation_energy_eV_per_atom": -0.161, "structure_is_from": "the Materials Project"}], "energy_above_that_mixture_meV_per_atom": -27}, "structure": {"cell": {"a": 12.15, "b": 7.313, "c": 14.435}, "sites": [["Rb", "8d", 0.1341, 0.1581, 0.0444], ["Hg", "4c", 0, 0.3958, 0.25], ["Hg", "8d", 0.1548, 0.1598, 0.7519], ["Te", "8d", 0.0762, 0.3602, 0.6085], ["Te", "8d", 0.1554, 0.1652, 0.3439]], "relaxed_in": "r²SCAN+rVV10", "before_relaxation": {"source": "a calculated one from the Materials Project", "space_group": "Pbcn", "cell": {"a": 12.385, "b": 7.344, "c": 14.808}, "sites": [["Rb", "8d", 0.1328, 0.1624, 0.0415], ["Hg", "4c", 0, 0.3985, 0.25], ["Hg", "8d", 0.1582, 0.1558, 0.7517], ["Te", "8d", 0.0793, 0.357, 0.6123], ["Te", "8d", 0.1542, 0.1692, 0.3418]]}}, "notes_on_the_results": {"notes": ["Through its 4 Te, Hg1 shares corners with 6 Hg (Hg–Te–Hg 85 to 106°). Through its 3 Te, Hg2 shares corners with 5 Hg (Hg–Te–Hg 85 to 106°). That count leaves out Rb.", "Another structure of this formula, one built by analogy with a form of Rb₂Hg₃Se₄, in space group Ibam, lies 17 meV per atom above the crystal.", "The relaxed crystal is itself among the listed phases, one from the Materials Project, and the Materials Project or the COD lists a sample in its space group.", "No moments survive from a start with parallel spins.", "The band gap is direct, at Γ.", "Its band edges weren't searched for again with spin–orbit coupling, so its gap with that may be too wide."]}, "run_times": {"relaxation_and_ground_state": ["The learned potential PET-MAD, first guess at the structure, which DFT may not use (36 atoms): 12 s on 4 vCPUs (AMD EPYC).", "r²SCAN+rVV10 single point, 2 runs (36 atoms): 57 s (8 k-points) and 84 s (12 k-points, spin-polarised) on 4 vCPUs (Intel Xeon).", "r²SCAN+rVV10 relaxation (36 atoms, 12 k-points, 9 steps): 86 s on 4 vCPUs (AMD EPYC 9R45).", "r²SCAN+rVV10 relaxation (36 atoms, 45 k-points, 2 steps): 4 s on one H100 GPU.", "r²SCAN+rVV10 single point with band energies (36 atoms, 8 k-points, bands at 52 k-points): 4 s on one H100 GPU.", "r²SCAN+rVV10 single point with band energies (36 atoms, 8 k-points, bands at 5 k-points): 35 s on 4 vCPUs (Intel Xeon 6975P-C).", "r²SCAN+rVV10+SOC single point with band energies (36 atoms, 8 k-points, bands at 10 k-points): 1.8 min on 16 vCPUs (AMD EPYC).", "Together these used 47 vCPU-minutes and 8 s of an H100."]}}